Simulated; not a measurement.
{"formula": "K2AgAs3Se6", "space_group": "P2_1/c", "property": "point defect", "of": {"defect": "Sr on Ag's site"}, "method": {"name": "HSE06 supercell at one k-point, with the atoms held where r²SCAN+rVV10 left them after a search in PBEsol, and corrected for its size", "program": "VASP 6.6.1, with our DFT code for the band gap and the permittivities, and pydefect 0.10.1 for the correction"}, "notes": ["Charges from +1 to −1 were calculated, in a supercell of 96 atoms whose images lie 14.7 Å apart. There, at one mean-value k-point, away from Γ, VASP relaxed eleven defect structures with PBEsol, and then, with r²SCAN+rVV10, the best at each charge that the defect held. A relaxation stops, often at its first step in the second functional, once it is predicted to gain under 4 meV more in the first or 8 meV in the second, and that gain is counted. One that runs out of steps may have up to 50 meV left. The size correction (after Kumagai and Oba) uses a static permittivity of 8.9 to 11.8 by axis.", "This Sr has its usual valence at a charge of +1, so at −1 the last electrons may be trapped on the host's atoms beside it. Only the nearest neighbours are listed, so longer bonds may be left out.", "The remaining notes are on the crystal's structure and ground state.", "r²SCAN+rVV10 puts Cu's and Ag's filled d levels too high, so such a compound's gap is typically 0.6 to 1.1 eV too narrow, and can close."], "values": {"host_band_gap_eV": 2.14, "stable_charges": [1, -1], "further_charges_may_be_stable": true, "transition_levels": [{"charges": "+1/-1", "above_valence_band_eV": 1.45, "below_conduction_band_eV": 0.69}]}, "structure": {"cell": {"a": 12.598, "b": 7.504, "c": 17.93, "beta": 127.96}, "sites": [["K", "4e", 0.0846, 0.1175, 0.2399], ["K", "4e", 0.2813, 0.6331, 0.6133], ["Ag", "4e", 0.0266, 0.0097, 0.4269], ["As", "4e", 0.2816, 0.0919, 0.6575], ["As", "4e", 0.3341, 0.558, 0.3699], ["As", "4e", 0.3863, 0.169, 0.5066], ["Se", "4e", 0.0889, 0.2234, 0.056], ["Se", "4e", 0.1527, 0.6924, 0.229], ["Se", "4e", 0.2158, 0.0943, 0.9196], ["Se", "4e", 0.2522, 0.5844, 0.959], ["Se", "4e", 0.3839, 0.2098, 0.8142], ["Se", "4e", 0.4582, 0.2426, 0.6644]], "relaxed_in": "r²SCAN+rVV10", "starting_structure": "a measured one from the Crystallography Open Database"}, "ground_state": {"method": "r²SCAN+rVV10", "program": "our DFT code", "energy_above_hull_meV_per_atom": 0, "magnetic_order": "none"}, "notes_on_the_results": {"notes": ["VASP then ran HSE06 on three of the defect's structures and on the perfect cell, with the atoms held. Those are the states that were stable in r²SCAN or might become so, and the hybrid hasn't tested any other charge. The valence-band top is the perfect cell's highest level, moved by r²SCAN's step from its k-point to the true top, and the gap of 2.1 eV is HSE06's by our DFT code.", "As the Fermi level rises through the gap, the defect's charge goes from +1 to −1. (+1/−1) lies 1.45 eV above the valence-band top and 0.69 eV below the conduction-band bottom. It takes more than one electron at once, but there the charge 0 lies 0.07 eV higher, so near that a negative U isn't shown.", "Counting from the valence-band top, the study from r²SCAN+rVV10's energies, in the same gap, has (+1/−1) at 1.37 eV.", "At a charge of +1, it has 5 Se at 2.91 to 3.27 Å, 1 Ag at 3.43 Å and 1 As at 3.45 Å, where Ag had 4 Se at 2.63 to 2.78 Å, 1 Ag at 3.08 Å and 1 As at 3.38 Å, and lies 0.5 Å off the site. At a charge of −1, it has 5 Se at 2.96 to 3.09 Å, 2 As at 3.20 to 3.58 Å and 1 Ag at 3.44 Å, where Ag had 4 Se at 2.63 to 2.78 Å, 1 Ag at 3.08 Å and 2 As at 3.28 to 3.38 Å, and lies 0.4 Å off the site."], "on_the_method": {"known_error": "Twenty donors' levels were 0.13 eV from measured ones on average, but the eight deeper than 0.1 eV were 0.3 off and the worst 1.2."}}, "run_times": {"this_property": ["Our DFT code, r²SCAN single point, 2 runs (48 atoms): 25 s (12 k-points) and 40 s (32 k-points) on 16 vCPUs (Intel Xeon).", "Our DFT code, r²SCAN single point with band energies, 4 runs (48 atoms): from 31 s (18 k-points, bands at 4 k-points) to 2.2 min (12 k-points, bands at 55 k-points) on 16 vCPUs, summing to 5.6 min.", "Our DFT code, HSE06 single point with band energies (48 atoms, 4 k-points, bands at 3 k-points): 1.8 h on 32 vCPUs (Intel Xeon).", "Our DFT code, r²SCAN DFPT Γ-point phonons, permittivity and Born charges with their ground state (48 atoms, 12 k-points, further k-points of its own for the field's response): 22 min on 16 vCPUs (Intel Xeon).", "pydefect, finite-size charge corrections, 19 runs: 2 to 4 s each on 4 vCPUs (AMD EPYC), summing to 55 s.", "Its runs, timed or not, include those on the perfect crystal, and the semilocal search for the defect's structures."]}}